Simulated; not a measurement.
{"material": "amorphous SiO₂/largely crystalline HfO₂ with an oxide layer of 50% Lu and 50% Pa", "family": "dipole layers between amorphous silica and largely crystalline hafnia", "design": {"dopant": "Lu", "codopant": "Pa", "share": 50}, "added_cations_1e14_per_cm2": {"Lu": 3.63, "Pa": 3.63}, "method": "Learned potentials made this structure. NEP89 quenched the two films, and PET-MAD relaxed them, and then, with every mass set to 25 u, melted the middle of the stack at 5000 K, held it at 3200 K for 4.5 ps, cooled it to 1400 K in 9 ps and then to 100 K, and relaxed it. r²SCAN at 500 eV (PAW, Γ point, dipole correction) then relaxed it for up to 12 steps, towards 0.12 eV/Å. Atoms tagged 0 stayed where the potentials put them, and those tagged 2 moved as one body. The undoped stacks' and crystalline oxides' values were calculated beforehand in the DFT code, with the same PAW files. A threshold shift is the vacuum step of a blank, which is the same stack with a layer of HfO₂, less this stack's.", "check_against_measurements": "This method missed its check: for six elements, differences between mean shifts were 0.32 V off, where 0.25 was allowed and predicting no change gives 0.44. That supports a large change's direction, and not its size. The other quantities are unchecked. No measured shift was compared for Lu. No measured shift was compared for Pa.", "limits": "There is no silicon channel, gate metal or fixed charge, and the layer was put at the interface by hand. The potentials have no explicit long-range electrostatics. PET-MAD's energies favour large dipoles more than r²SCAN's do, so it probably exaggerates differences between layers. The slab's free faces can set its gap. The melt's height is fixed by an assumed volume for each oxide, which the added thickness mostly repeats.", "note": "This is one small glass. Its step scatters from glass to glass by 0.6 to 1.2 V, depending on the layer, so only the mean of many is a prediction. A state's shares are as the DFT code divides it among the atoms, and another division would give other shares.", "zero_of_the_shifts": "The blank only adds HfO₂ to HfO₂, which should shift nothing, yet its vacuum step lies 0.26 ± 0.05 V from that of the stack with no layer, for an unknown cause. So the zero of these shifts is unsure by about that much, and those from the blank were mostly more negative than the measured ones.", "threshold_shift_of_all_cells_V": {"mean": 0.011, "standard_error": 0.061, "cells": 128, "mean_from_the_stack_with_no_layer": 0.276}, "r2SCAN": {"vacuum_step_hafnia_less_silica_eV": -1.654, "slab_gap_eV": 2.732, "highest_filled_state_shares": {"O": 0.96, "Si": 0.03, "Hf": 0.0, "Lu": 0.0, "Pa": 0.0}, "lowest_empty_state_shares": {"O": 0.11, "Si": 0.0, "Hf": 0.01, "Lu": 0.0, "Pa": 0.88}, "threshold_shift_V": -0.022, "largest_force_left_eV_per_angstrom": 0.079, "dopants": {"Lu": {"effective_coordination_number": 5.47, "oxygen_bond_angstrom": 2.227, "share_of_its_oxygens_on_Si": 0.48, "share_of_its_oxygens_on_Hf": 0.67}, "Pa": {"effective_coordination_number": 5.91, "oxygen_bond_angstrom": 2.193, "share_of_its_oxygens_on_Si": 0.23, "share_of_its_oxygens_on_Hf": 0.73}}, "Si_O_Si_bridges": 40, "oxygens_on_one_Si": 16, "O_O_bonds": 0}, "structure_from_the_learned_potentials": {"cell_angstrom": [10.5, 10.5, 30.0], "elements": "O O O O Si O O Si Si Si O O Si O O O O Si Si O O O O O Si Si O Si O O O O O Si Si Si O Si Si Si Si O O O O O O Si O O O O O O O O O O Si Si Si O O Si O O Si O O O Si O O O Hf O O Hf O O O Hf O O Hf O Hf Hf O O O O Hf Hf Hf O O O Hf Hf O O O O O O O Hf Hf Hf Hf O O Hf Hf O O O O Hf O O Hf Hf O Hf O Hf O O O Hf O O O O O O Hf O O O O O Lu Lu O O Lu O Lu Pa Pa O O O Pa O O O O O O O O O Pa O", "tags": "010010111110011101101110100110101000000001110010011010100001000001101110212112121222212221121112211222222211111112221111121121121212121222221211111111111111111111111111", "positions_angstrom": [[6.782, 2.084, 7.73], [2.309, 9.88, 12.313], [2.41, 1.189, 8.527], [6.141, 0.869, 5.49], [1.765, 8.618, 11.384], [6.708, 7.78, 6.758], [4.78, 6.145, 10.023], [10.434, 2.272, 11.166], [9.732, 5.109, 9.898], [4.502, 6.678, 13.684], [3.194, 5.77, 13.656], [4.824, 8.987, 5.611], [7.979, 6.825, 7.176], [4.981, 10.445, 12.642], [8.989, 1.11, 16.53], [0.647, 8.075, 12.46], [10.348, 5.186, 8.412], [2.842, 2.012, 9.901], [8.666, 7.147, 10.106], [9.706, 1.882, 8.132], [10.148, 2.139, 12.739], [5.674, 6.037, 14.549], [8.142, 5.556, 10.06], [5.014, 4.557, 7.927], [4.961, 10.492, 11.003], [10.426, 5.354, 6.796], [1.465, 5.712, 6.344], [9.488, 5.207, 15.521], [1.728, 9.157, 9.847], [2.702, 5.34, 8.622], [9.956, 3.732, 10.655], [10.083, 3.88, 6.24], [9.608, 1.027, 10.487], [9.359, 0.531, 8.966], [7.016, 2.098, 6.117], [4.957, 0.007, 6.218], [5.346, 5.989, 5.668], [6.513, 0.741, 8.587], [1.21, 9.049, 8.25], [5.143, 7.518, 6.278], [9.977, 2.309, 6.586], [8.248, 8.119, 11.301], [7.721, 7.836, 15.004], [9.774, 5.751, 16.996], [9.336, 6.486, 6.301], [7.905, 10.429, 8.605], [3.687, 0.908, 10.677], [2.366, 6.455, 7.495], [0.948, 1.643, 6.251], [4.896, 8.932, 10.456], [6.125, 0.792, 10.169], [7.331, 5.355, 7.366], [6.194, 6.694, 16.931], [8.602, 1.874, 5.777], [3.732, 3.412, 9.867], [1.222, 7.476, 8.04], [6.362, 3.542, 5.717], [3.753, 7.246, 7.141], [2.174, 0.802, 6.931], [4.477, 7.442, 10.972], [5.979, 4.816, 6.646], [10.334, 9.829, 8.525], [5.356, 10.391, 7.816], [4.13, 4.898, 9.243], [1.809, 9.721, 6.903], [2.896, 7.447, 11.329], [5.799, 1.339, 15.627], [3.577, 0.885, 6.11], [1.5, 2.238, 10.762], [10.221, 6.584, 10.47], [6.869, 6.517, 15.484], [8.545, 7.534, 8.496], [7.712, 5.638, 22.684], [7.809, 1.954, 18.86], [2.46, 6.758, 22.98], [2.413, 7.05, 20.766], [0.893, 1.917, 18.72], [9.462, 1.506, 22.981], [1.309, 1.522, 15.004], [7.71, 8.165, 22.491], [9.56, 7.035, 20.843], [4.21, 4.174, 24.08], [4.202, 2.917, 22.497], [5.961, 8.13, 24.443], [2.46, 1.509, 22.982], [5.918, 7.074, 20.822], [5.962, 6.756, 22.975], [4.21, 9.423, 24.078], [2.463, 5.324, 24.51], [9.436, 9.589, 20.45], [7.875, 7.142, 18.941], [0.708, 8.164, 22.494], [1.202, 8.819, 17.015], [2.492, 0.497, 19.341], [4.186, 3.262, 20.334], [5.964, 5.322, 24.504], [0.709, 2.915, 22.499], [7.83, 5.19, 15.47], [6.052, 0.583, 18.998], [5.962, 1.507, 22.98], [9.462, 2.879, 24.452], [2.458, 8.131, 24.45], [5.961, 0.071, 24.507], [2.462, 0.073, 24.508], [4.21, 0.392, 22.688], [7.71, 2.914, 22.496], [0.646, 7.271, 18.755], [9.509, 5.833, 18.996], [7.775, 3.222, 20.393], [0.72, 3.198, 20.36], [4.253, 8.508, 20.42], [9.085, 10.16, 14.288], [3.934, 8.113, 14.308], [0.711, 9.42, 24.079], [7.712, 9.419, 24.077], [9.462, 0.069, 24.508], [2.507, 4.332, 20.46], [1.645, 9.147, 15.018], [2.497, 9.568, 20.786], [8.107, 9.698, 16.067], [10.141, 6.186, 14.391], [7.712, 0.39, 22.69], [9.897, 1.609, 14.609], [7.796, 8.494, 20.409], [9.46, 8.128, 24.446], [0.736, 8.409, 20.452], [0.707, 4.602, 18.792], [7.713, 4.173, 24.076], [5.884, 1.781, 20.686], [9.46, 5.322, 24.506], [9.446, 4.368, 20.502], [0.712, 4.171, 24.083], [2.434, 1.816, 20.898], [5.96, 2.882, 24.448], [3.7, 2.11, 18.697], [0.712, 0.388, 22.689], [0.713, 5.637, 22.69], [2.46, 2.881, 24.453], [9.463, 6.756, 22.977], [4.202, 8.167, 22.494], [9.532, 1.835, 20.803], [4.21, 5.64, 22.689], [6.118, 9.585, 20.526], [0.898, 9.786, 18.856], [7.817, 2.982, 16.806], [9.514, 0.573, 18.869], [4.216, 1.53, 15.174], [9.679, 3.549, 15.462], [1.69, 6.967, 14.396], [4.309, 4.623, 18.594], [9.156, 8.201, 13.199], [2.427, 5.825, 18.554], [3.351, 10.159, 14.058], [7.574, 9.887, 18.301], [4.136, 7.259, 18.802], [4.268, 10.047, 18.977], [6.022, 5.92, 18.882], [2.42, 0.176, 17.095], [9.801, 8.924, 16.789], [5.997, 4.33, 20.516], [2.078, 7.025, 16.625], [5.273, 7.092, 12.32], [2.417, 4.163, 16.622], [7.768, 4.52, 18.539], [6.171, 10.262, 15.544], [6.911, 2.309, 14.997], [2.497, 2.253, 16.701], [5.884, 1.742, 17.227]]}, "structure_after_r2SCAN": {"cell_angstrom": [10.5, 10.5, 30.0], "elements": "O O O O Si O O Si Si Si O O Si O O O O Si Si O O O O O Si Si O Si O O O O O Si Si Si O Si Si Si Si O O O O O O Si O O O O O O O O O O Si Si Si O O Si O O Si O O O Si O O O Hf O O Hf O O O Hf O O Hf O Hf Hf O O O O Hf Hf Hf O O O Hf Hf O O O O O O O Hf Hf Hf Hf O O Hf Hf O O O O Hf O O Hf Hf O Hf O Hf O O O Hf O O O O O O Hf O O O O O Lu Lu O O Lu O Lu Pa Pa O O O Pa O O O O O O O O O Pa O", "tags": "010010111110011101101110100110101000000001110010011010100001000001101110212112121222212221121112211222222211111112221111121121121212121222221211111111111111111111111111", "positions_angstrom": [[6.782, 2.084, 7.73], [2.619, 9.852, 12.293], [2.41, 1.189, 8.527], [6.141, 0.869, 5.49], [2.005, 8.657, 11.338], [6.708, 7.78, 6.758], [4.849, 6.159, 9.934], [10.469, 2.275, 11.116], [9.713, 5.1, 9.893], [5.034, 6.721, 13.555], [3.778, 5.74, 13.585], [4.824, 8.987, 5.611], [7.979, 6.825, 7.176], [5.209, 10.467, 12.561], [9.611, 1.002, 16.423], [0.91, 8.071, 12.38], [10.348, 5.186, 8.412], [2.875, 2.017, 9.88], [8.686, 7.153, 10.088], [9.706, 1.882, 8.132], [10.312, 2.138, 12.7], [6.339, 6.102, 14.245], [8.132, 5.574, 10.058], [5.014, 4.557, 7.927], [5.036, 10.526, 10.944], [10.426, 5.354, 6.796], [1.465, 5.712, 6.344], [10.087, 5.057, 15.373], [1.827, 9.168, 9.814], [2.702, 5.34, 8.622], [9.926, 3.715, 10.634], [10.083, 3.88, 6.24], [9.63, 1.018, 10.488], [9.359, 0.531, 8.966], [7.016, 2.098, 6.117], [4.957, 0.007, 6.218], [5.346, 5.989, 5.668], [6.513, 0.741, 8.587], [1.21, 9.049, 8.25], [5.143, 7.518, 6.278], [9.977, 2.309, 6.586], [8.337, 8.206, 11.229], [8.361, 7.724, 14.936], [10.384, 5.701, 16.805], [9.336, 6.486, 6.301], [7.905, 10.429, 8.605], [3.74, 0.922, 10.651], [2.366, 6.455, 7.495], [0.948, 1.643, 6.251], [4.978, 8.986, 10.336], [6.17, 0.881, 10.154], [7.331, 5.355, 7.366], [6.772, 6.535, 16.737], [8.602, 1.874, 5.777], [3.75, 3.421, 9.872], [1.222, 7.476, 8.04], [6.362, 3.542, 5.717], [3.753, 7.246, 7.141], [2.174, 0.802, 6.931], [4.662, 7.475, 10.867], [5.979, 4.816, 6.646], [10.334, 9.829, 8.525], [5.356, 10.391, 7.816], [4.13, 4.898, 9.243], [1.809, 9.721, 6.903], [3.104, 7.453, 11.319], [6.41, 1.211, 15.484], [3.577, 0.885, 6.11], [1.526, 2.26, 10.713], [10.219, 6.559, 10.498], [7.48, 6.396, 15.313], [8.545, 7.534, 8.496], [8.411, 5.661, 22.48], [8.46, 1.898, 18.708], [3.16, 6.78, 22.776], [3.102, 7.049, 20.551], [1.587, 1.905, 18.485], [10.162, 1.528, 22.777], [1.921, 1.398, 14.752], [8.409, 8.187, 22.287], [10.237, 7.038, 20.636], [4.91, 4.196, 23.876], [4.901, 2.94, 22.293], [6.66, 8.152, 24.239], [3.159, 1.531, 22.778], [6.621, 7.072, 20.618], [6.662, 6.778, 22.771], [4.909, 9.445, 23.874], [3.162, 5.346, 24.306], [10.112, 9.576, 20.266], [8.527, 7.099, 18.733], [1.407, 8.186, 22.29], [1.791, 8.722, 16.889], [3.18, 0.461, 19.15], [4.863, 3.232, 20.117], [6.663, 5.344, 24.3], [1.408, 2.937, 22.295], [8.419, 5.05, 15.302], [6.71, 0.54, 18.85], [6.661, 1.529, 22.776], [10.161, 2.901, 24.248], [3.157, 8.153, 24.246], [6.66, 0.093, 24.303], [3.161, 0.095, 24.304], [4.909, 0.414, 22.484], [8.409, 2.937, 22.292], [1.326, 7.229, 18.568], [10.168, 5.803, 18.801], [8.462, 3.212, 20.201], [1.397, 3.194, 20.158], [4.916, 8.477, 20.218], [9.606, 10.068, 14.194], [4.436, 8.132, 14.199], [1.41, 9.442, 23.875], [8.411, 9.441, 23.873], [10.161, 0.091, 24.304], [3.186, 4.336, 20.24], [2.061, 9.025, 14.883], [3.183, 9.564, 20.607], [8.699, 9.585, 16.0], [10.744, 5.945, 14.202], [8.411, 0.412, 22.486], [10.442, 1.467, 14.502], [8.467, 8.488, 20.187], [10.159, 8.15, 24.242], [1.403, 8.389, 20.261], [1.36, 4.595, 18.628], [8.412, 4.195, 23.872], [6.523, 1.768, 20.495], [10.159, 5.344, 24.302], [10.117, 4.365, 20.333], [1.411, 4.193, 23.879], [3.13, 1.818, 20.683], [6.659, 2.904, 24.244], [4.353, 2.078, 18.463], [1.411, 0.41, 22.485], [1.412, 5.659, 22.486], [3.159, 2.904, 24.249], [10.162, 6.778, 22.773], [4.902, 8.189, 22.29], [10.249, 1.836, 20.588], [4.909, 5.663, 22.485], [6.773, 9.572, 20.366], [1.578, 9.762, 18.689], [8.404, 2.882, 16.659], [10.196, 0.551, 18.692], [4.811, 1.434, 15.095], [10.301, 3.407, 15.415], [2.178, 6.892, 14.21], [5.001, 4.598, 18.453], [9.448, 8.189, 13.012], [3.104, 5.774, 18.365], [3.698, 10.142, 14.028], [8.228, 9.815, 18.188], [4.83, 7.188, 18.628], [4.932, 9.993, 18.763], [6.695, 5.877, 18.74], [3.026, 0.126, 16.863], [10.395, 8.836, 16.734], [6.686, 4.303, 20.346], [2.696, 6.952, 16.45], [5.613, 7.172, 12.114], [3.082, 4.138, 16.588], [8.441, 4.475, 18.379], [6.782, 10.135, 15.456], [7.535, 2.157, 14.835], [3.074, 2.212, 16.526], [6.544, 1.65, 17.074]]}, "run_times": ["melt and quench of 2 cells with the learned potential PET-MAD, 64 runs (168 atoms): 2,762 to 5,632 s each on 4 vCPUs (AMD EPYC, Intel Xeon).", "r²SCAN relaxation, 128 runs (168 atoms): 359 to 2,607 s each on 16 vCPUs (AMD EPYC, Intel Xeon).", "HSE06 single point, 4 runs (168 atoms): 468 to 1,078 s each on 16 vCPUs (AMD EPYC, Intel Xeon)."]}